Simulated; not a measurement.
{"formula": "Tl2Ti4O9", "space_group": "C2/m", "property": "Bader charges", "method": {"name": "r²SCAN, with Bader's analysis of the density", "program": "our DFT code", "known_error": "In our tests on over 100 crystals, our DFT code's and VASP's mean charges of an element differed by 0.01 e in the median, and by about 0.3 e at most, in perchlorates, where our DFT code's match a calculation with all the electrons."}, "notes": ["Sites are numbered by element in the order of the structure's list, and are given only where an element's atoms differ by 0.05 e or more.", "A Bader charge is not an oxidation state: in a salt it's usually smaller, and in an alloy it also counts how the atoms share the space.", "Our own script averages the atoms' charges, and gives any maximum of the density on a bond between two like atoms of a non-metal or metalloid to those atoms.", "The values leave out spin–orbit coupling.", "The remaining notes are on the crystal's structure and ground state.", "In a wide-gap oxide of Ti, V, Nb, Ta, Mo or W, the gap in r²SCAN is typically 0 to 15% below the measured edge of absorption, by our tests."], "structure": {"cell": {"a": 19.281, "b": 3.764, "c": 12.091, "beta": 106.79}, "sites": [["Tl", "4i", 0.0108, 0, 0.3211], ["Tl", "4i", 0.0836, 0, 0.086], ["Ti", "4i", 0.2545, 0, 0.8326], ["Ti", "4i", 0.2961, 0, 0.6033], ["Ti", "4i", 0.3349, 0, 0.377], ["Ti", "4i", 0.371, 0, 0.1376], ["O", "4i", 0.156, 0, 0.8561], ["O", "4i", 0.1948, 0, 0.6418], ["O", "4i", 0.2314, 0, 0.4222], ["O", "4i", 0.2672, 0, 0.2006], ["O", "4i", 0.3152, 0, 0.9727], ["O", "4i", 0.3342, 0, 0.7575], ["O", "4i", 0.372, 0, 0.5376], ["O", "4i", 0.4092, 0, 0.3177], ["O", "4i", 0.4571, 0, 0.1236]], "relaxed_in": "r²SCAN", "starting_structure": "a measured one from the Crystallography Open Database"}, "values": {"mean_charges_e": {"Tl": 0.79, "Ti": 2.3, "O": -1.2}, "charges_of_unlike_sites_e": {"O1": -1.24, "O2": -1.27, "O3": -1.28, "O4": -1.28, "O5": -1.14, "O6": -1.17, "O7": -1.16, "O8": -1.17, "O9": -1.1}, "mean_basin_volumes_Å3": {"Tl": 28.2, "Ti": 7.1, "O": 13.9}}, "ground_state": {"method": "r²SCAN", "program": "our DFT code", "energy_above_hull_meV_per_atom": 1, "magnetic_order": "none"}, "run_times": {"this_property": ["Our DFT code, r²SCAN single point with Bader charges (30 atoms, 120 k-points): 24 s on 16 vCPUs (AMD EPYC)."]}}